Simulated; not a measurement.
{"formula": "YPt4GaAl2", "space_group": "R-3m", "property": "relaxed structure and formation energy", "method": {"name": "r²SCAN", "program": "our DFT code", "known_error": "On alloys and other crystals with few anions or none in our tests, it missed measured formation enthalpies by 0.05 eV per atom and volumes by 1.5% on average. Its competing phases and elements may have used any of our builds. Put on one zero, their energies agreed within 0.13 meV per atom in nine of ten, but about one magnetic run in fifty ended in another state."}, "notes": ["A learned potential took the relaxation's first steps, and DFT finished it. No distortion of lower symmetry was looked for, except any that an order of spins or orbitals brings, so the crystal may be unstable against one.", "The values with spin–orbit coupling rest on a further run, with no atom moved. All the others leave it out. In our tests on six compounds, our DFT code and VASP differed by 0.01 eV per atom on average in the coupling's effect on the formation energy.", "The hull is built from a list of measured and predicted phases of these elements, in the same method. Most of those were relaxed by a learned potential and then loosely by DFT, which in a few left the potential's cell as it was.", "In our tests the cohesive energies of 22 transition metals missed by 0.4 eV per atom on average, and a compound carries its elements' errors in proportion.", "The states at the Fermi level are averaged over about 0.1 eV.", "A label such as Pt1 counts that element's sites, in the structure's order.", "The formation energy is relative to hcp Y (ferromagnetic in r²SCAN, unlike the real metal; the moments lower that metal by about 40 meV per Y atom), fcc Pt, α-Ga and fcc Al.", "Our list of phases has no other structure of this formula, so none was compared."], "values": {"formation_energy_eV_per_atom": -1.048, "energy_above_hull_meV_per_atom": 86, "cohesive_energy_eV_per_atom": 5.66, "band_gap_eV": 0.0, "states_at_fermi_level_per_eV_per_atom": 0.2, "unenhanced_sommerfeld_coefficient_mJ_per_K2_per_mol_of_atoms": 0.48, "density_g_per_cm3": 12.19, "volume_Å3_per_atom": 16.9, "magnetic_order": "none", "formation_energy_with_spin_orbit_eV_per_atom": -1.018, "band_gap_with_spin_orbit_eV": 0.0, "states_at_fermi_level_with_spin_orbit_per_eV_per_atom": 0.21, "dimensions_of_bonding": 3, "is_polar": false, "nearest_neighbours_Å": {"Pt–Al": 2.51, "Pt–Ga": 2.51, "Y–Pt": 3.05}, "neighbours": {"Y": "8 Pt (6 at 3.05 and 2 at 3.49 Å) and 6 Al at 3.38 Å", "Pt1": "3 Ga at 2.59 Å, 4 Al (3 at 2.72 and 1 at 2.83 Å), 6 Pt (3 at 2.96 and 3 at 2.98 Å) and 1 Y at 3.49 Å", "Pt2": "3 Al at 2.51 Å, 1 Ga at 2.51 Å, 3 Pt at 2.98 Å and 3 Y at 3.05 Å", "Ga": "8 Pt (2 at 2.51 and 6 at 2.59 Å) [cube]", "Al": "7 Pt (3 at 2.51, 3 at 2.72 and 1 at 2.83 Å), 3 Ga at 3.17 Å and 3 Y at 3.38 Å"}, "lowest_mixture_of_other_formulas": [{"formula": "YPt3Al2", "space_group": "P6_3/mmc", "share_of_atoms": 0.375, "formation_energy_eV_per_atom": -1.257, "structure_is_from": "OQMD"}, {"formula": "YPt3Ga2", "space_group": "P6_3/mmc", "share_of_atoms": 0.375, "formation_energy_eV_per_atom": -1.028, "structure_is_from": "Alexandria"}, {"formula": "PtAl", "space_group": "P2_13", "share_of_atoms": 0.25, "formation_energy_eV_per_atom": -1.11, "structure_is_from": "the Materials Project"}], "energy_above_that_mixture_meV_per_atom": 86}, "structure": {"cell": {"a": 4.251, "c": 25.929}, "sites": [["Y", "3a", 0, 0, 0], ["Pt", "6c", 0, 0, 0.1348], ["Pt", "6c", 0, 0, 0.4031], ["Ga", "3b", 0, 0, 0.5], ["Al", "6c", 0, 0, 0.2438]], "relaxed_in": "r²SCAN", "before_relaxation": {"source": "a calculated one from the Alexandria database", "space_group": "R-3m", "cell": {"a": 4.302, "c": 25.766}, "sites": [["Y", "3a", 0, 0, 0], ["Pt", "6c", 0, 0, 0.1337], ["Pt", "6c", 0, 0, 0.4018], ["Ga", "3b", 0, 0, 0.5], ["Al", "6c", 0, 0, 0.2449]]}}, "notes_on_the_results": {"notes": ["No lower state came from starting with parallel spins."]}, "run_times": {"relaxation_and_ground_state": ["The learned potential PET-MAD, first guess at the structure, which DFT may not use (8 atoms): 16 s on 4 vCPUs (AMD EPYC).", "Our DFT code, r²SCAN single point, 5 runs (8 atoms): from 7 s (256 k-points, light settings) to 16 s (722 k-points) on 4 vCPUs, summing to 62 s.", "Our DFT code, r²SCAN relaxation (8 atoms, 338 k-points, 5 steps): 5 s on 16 vCPUs (AMD EPYC).", "Our DFT code, r²SCAN single point with band energies (8 atoms, 392 k-points, bands at 180 k-points): 9 s on 16 vCPUs (AMD EPYC).", "Our DFT code, r²SCAN single point with density of states (8 atoms, 196 k-points, 1,568-point k-mesh for the density of states): 14 s on 4 vCPUs (AMD EPYC).", "Our DFT code, r²SCAN+SOC single point with density of states (8 atoms, 196 k-points, 1,568-point k-mesh for the density of states): 18 s on 16 vCPUs (AMD EPYC).", "Together these used 15 vCPU-minutes."]}}